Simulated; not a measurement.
{"material": "amorphous Dy₀.₉Si₀.₁O₁.₅₅ on 4H-SiC", "family": "amorphous insulators on GaN and silicon carbide", "design": {"channel": "4H-SiC", "host": "Dy", "guest": "Si", "share": 0.1, "nitrogen": 0}, "what": "one periodic stack of amorphous Dy₀.₉Si₀.₁O₁.₅₅ and 4H-SiC(0001), with two interfaces", "formula": "Dy32C120H24O68Si124", "method": "Quenched from the melt with the learned potential PET-MAD, and partly relaxed in r²SCAN (our DFT code) with the channel's inner planes held. The barriers use this stack's line-up, HSE06 edges for the channel, and dielectric-dependent PBE0 edges for the vibrating glass. The channel is two mirrored halves, whose backs are capped with hydrogen and face each other across a gap.", "check_against_measurements": {"summary": "Barriers for holes were compared with 18 photoemission values from three groups, mostly of simple oxides on GaN. A change of insulator within one group's values was 0.63 eV off, against 1.03 eV for predicting no change, but among the metal oxides alone it was hardly better than predicting no change. Barriers for electrons failed the same check (1.6 eV off, no better than no change), and oxynitrides, the interface's own dipole and the other properties are unchecked.", "properties": {"barrier for holes": {"bar": "missed, with an error in a change of 0.63 eV, where 0.5 was allowed and predicting no change gives 1.03", "least_change_taken_as_resolved": "0.65 eV"}}, "failed": {"barrier for electrons": "an error in a change of 1.63 eV, against a bar of 0.50 and 1.60 for predicting no change"}}, "known_limit": "Against 12 measured cases on GaN and SiC, ten of this method's conduction edges were within about 0.8 eV, as often high as low. MgO's was about 3 eV too low, and that of an oxide of Al and Ti 1.5 eV too high. So a change in the barrier for electrons between insulators was no better than predicting none. Where our DFT code holds a lanthanide's 4f shell in the core, it uses pslibrary's PAW files with an added f projector. That projector was set by agreement with VASP, so a repeat in VASP isn't wholly independent.", "caveats": ["The learned potential treated Dy as Y. DFT has Dy with its 4f shell in the core, so the edges leave out any 4f levels.", "By our own rule, a cell is partly crystallised if its cations' strongest Bragg peak is over half a perfect crystal's. Glassy ones have 0.15 to 0.4 of it, and some lie between.", "The hybrid's gaps of these glasses can miss those of real films by about 2 eV either way. Silica's is 9.9 eV against a measured 8.9 (Afanas'ev and Stesmans, 2000), and MgO's barriers on GaN are 2.3 eV for holes and 0.1 for electrons, against a measured 1.2 and 2.8 (Supardan and colleagues, 2019)."], "quench_ps": 13.8, "partly_crystallised": false, "strongest_bragg_peak_of_the_cations": 0.465, "barriers_ev": {"electrons": -0.063, "holes": 2.552}, "r2scan_gap_at_one_k_point_ev": 2.166, "largest_force_left_ev_angstrom": 0.082, "structure_from_learned_potential": {"lattice_angstrom": [[9.228, 5.328, 0.0], [-9.228, 5.328, 0.0], [0.0, 0.0, 45.107]], "sites_fractional": [["Si", 0.9996, 0.5038, 0.6084], ["Si", 0.1657, 0.8356, 0.6071], ["Si", 0.0012, 0.9999, 0.6081], ["Si", 0.1682, 0.3388, 0.6068], ["Si", 0.3295, 0.6666, 0.6077], ["Si", 0.3358, 0.178, 0.6066], ["Si", 0.4944, 0.4991, 0.6058], ["Si", 0.6625, 0.8342, 0.6091], ["Si", 0.5013, 0.0051, 0.6072], ["Si", 0.6675, 0.3384, 0.6075], ["Si", 0.8273, 0.6659, 0.608], ["Si", 0.8345, 0.1698, 0.6089], ["C", 0.1651, 0.6689, 0.5935], ["C", 0.333, 0.0063, 0.5944], ["C", 0.1657, 0.1697, 0.5937], ["C", 0.3311, 0.5023, 0.5924], ["C", 0.4979, 0.8353, 0.594], ["C", 0.5019, 0.3368, 0.5923], ["C", 0.6627, 0.6681, 0.5941], ["C", 0.8329, 0.0011, 0.595], ["C", 0.6693, 0.1712, 0.594], ["C", 0.8335, 0.503, 0.5937], ["C", 0.997, 0.8326, 0.5938], ["C", 0.0002, 0.3363, 0.5946], ["Si", 0.1662, 0.6669, 0.5518], ["Si", 0.3333, 0.0012, 0.5519], ["Si", 0.1662, 0.167, 0.5516], ["Si", 0.3328, 0.5005, 0.5512], ["Si", 0.4998, 0.8335, 0.5521], ["Si", 0.5005, 0.3336, 0.5511], ["Si", 0.6661, 0.6673, 0.552], ["Si", 0.833, 0.0, 0.5525], ["Si", 0.6675, 0.1675, 0.552], ["Si", 0.8336, 0.5007, 0.5519], ["Si", 0.9991, 0.8328, 0.5519], ["Si", 0.9999, 0.3338, 0.5521], ["C", 0.1667, 0.5, 0.5379], ["C", 0.3333, 0.8333, 0.5379], ["C", 0.1667, 1.0, 0.5379], ["C", 0.3333, 0.3333, 0.5379], ["C", 0.5, 0.6667, 0.5379], ["C", 0.5, 0.1667, 0.5379], ["C", 0.6667, 0.5, 0.5379], ["C", 0.8333, 0.8333, 0.5379], ["C", 0.6667, 1.0, 0.5379], ["C", 0.8333, 0.3333, 0.5379], ["C", 0.0, 0.6667, 0.5379], ["C", 0.0, 0.1667, 0.5379], ["Si", 0.1667, 0.5, 0.4959], ["Si", 0.3333, 0.8333, 0.4959], ["Si", 0.1667, 1.0, 0.4959], ["Si", 0.3333, 0.3333, 0.4959], ["Si", 0.5, 0.6667, 0.4959], ["Si", 0.5, 0.1667, 0.4959], ["Si", 0.6667, 0.5, 0.4959], ["Si", 0.8333, 0.8333, 0.4959], ["Si", 0.6667, 1.0, 0.4959], ["Si", 0.8333, 0.3333, 0.4959], ["Si", 0.0, 0.6667, 0.4959], ["Si", 0.0, 0.1667, 0.4959], ["C", 0.1667, 0.6667, 0.4819], ["C", 0.3333, 0.0, 0.4819], ["C", 0.1667, 0.1667, 0.4819], ["C", 0.3333, 0.5, 0.4819], ["C", 0.5, 0.8333, 0.4819], ["C", 0.5, 0.3333, 0.4819], ["C", 0.6667, 0.6667, 0.4819], ["C", 0.8333, 0.0, 0.4819], ["C", 0.6667, 0.1667, 0.4819], ["C", 0.8333, 0.5, 0.4819], ["C", 0.0, 0.8333, 0.4819], ["C", 0.0, 0.3333, 0.4819], ["Si", 0.1667, 0.6667, 0.4401], ["Si", 0.3333, 0.0, 0.4401], ["Si", 0.1667, 0.1667, 0.4401], ["Si", 0.3333, 0.5, 0.4401], ["Si", 0.5, 0.8333, 0.4401], ["Si", 0.5, 0.3333, 0.4401], ["Si", 0.6667, 0.6667, 0.4401], ["Si", 0.8333, 0.0, 0.4401], ["Si", 0.6667, 0.1667, 0.4401], ["Si", 0.8333, 0.5, 0.4401], ["Si", 0.0, 0.8333, 0.4401], ["Si", 0.0, 0.3333, 0.4401], ["C", 1.0, 0.5, 0.4262], ["C", 0.1667, 0.8333, 0.4262], ["C", 0.0, 0.0, 0.4262], ["C", 0.1667, 0.3333, 0.4262], ["C", 0.3333, 0.6667, 0.4262], ["C", 0.3333, 0.1667, 0.4262], ["C", 0.5, 0.5, 0.4262], ["C", 0.6667, 0.8333, 0.4262], ["C", 0.5, 1.0, 0.4262], ["C", 0.6667, 0.3333, 0.4262], ["C", 0.8333, 0.6667, 0.4262], ["C", 0.8333, 0.1667, 0.4262], ["Si", 1.0, 0.5, 0.3843], ["Si", 0.1667, 0.8333, 0.3843], ["Si", 0.0, 0.0, 0.3843], ["Si", 0.1667, 0.3333, 0.3843], ["Si", 0.3333, 0.6667, 0.3843], ["Si", 0.3333, 0.1667, 0.3843], ["Si", 0.5, 0.5, 0.3843], ["Si", 0.6667, 0.8333, 0.3843], ["Si", 0.5, 1.0, 0.3843], ["Si", 0.6667, 0.3333, 0.3843], ["Si", 0.8333, 0.6667, 0.3843], ["Si", 0.8333, 0.1667, 0.3843], ["C", 0.1667, 0.6667, 0.3703], ["C", 0.3333, 0.0, 0.3703], ["C", 0.1667, 0.1667, 0.3703], ["C", 0.3333, 0.5, 0.3703], ["C", 0.5, 0.8333, 0.3703], ["C", 0.5, 0.3333, 0.3703], ["C", 0.6667, 0.6667, 0.3703], ["C", 0.8333, 0.0, 0.3703], ["C", 0.6667, 0.1667, 0.3703], ["C", 0.8333, 0.5, 0.3703], ["C", 0.0, 0.8333, 0.3703], ["C", 0.0, 0.3333, 0.3703], ["H", 0.1667, 0.6667, 0.3466], ["H", 0.3333, 0.0, 0.3466], ["H", 0.1667, 0.1667, 0.3466], ["H", 0.3333, 0.5, 0.3466], ["H", 0.5, 0.8333, 0.3466], ["H", 0.5, 0.3333, 0.3466], ["H", 0.6667, 0.6667, 0.3466], ["H", 0.8333, 0.0, 0.3466], ["H", 0.6667, 0.1667, 0.3466], ["H", 0.8333, 0.5, 0.3466], ["H", 0.0, 0.8333, 0.3466], ["H", 0.0, 0.3333, 0.3466], ["Si", 1.0, 0.5052, 0.9994], ["Si", 0.1692, 0.8367, 0.0006], ["Si", 0.0085, 0.9991, 0.0001], ["Si", 0.1677, 0.3324, 0.9988], ["Si", 0.3372, 0.6696, 0.9994], ["Si", 0.3398, 0.1743, 0.9984], ["Si", 0.5008, 0.5073, 0.9997], ["Si", 0.6781, 0.8398, 0.0005], ["Si", 0.5008, 0.0014, 0.9981], ["Si", 0.6718, 0.3335, 0.0001], ["Si", 0.8262, 0.6608, 0.0001], ["Si", 0.8402, 0.1677, 0.9991], ["C", 0.1701, 0.6692, 0.0134], ["C", 0.3371, 0.0046, 0.0132], ["C", 0.1716, 0.1691, 0.0135], ["C", 0.3327, 0.5013, 0.0135], ["C", 0.5048, 0.8365, 0.0124], ["C", 0.5056, 0.3397, 0.0129], ["C", 0.6668, 0.6695, 0.0146], ["C", 0.8422, 0.0044, 0.0141], ["C", 0.6694, 0.1649, 0.0129], ["C", 0.8342, 0.4998, 0.0144], ["C", 0.9983, 0.8286, 0.014], ["C", 0.0023, 0.3372, 0.0128], ["Si", 0.1672, 0.6668, 0.0556], ["Si", 0.3343, 0.0012, 0.0554], ["Si", 0.1677, 0.1672, 0.0554], ["Si", 0.333, 0.5, 0.0555], ["Si", 0.5007, 0.834, 0.0552], ["Si", 0.5008, 0.3345, 0.0553], ["Si", 0.6666, 0.667, 0.0561], ["Si", 0.8351, 0.001, 0.0558], ["Si", 0.667, 0.166, 0.0553], ["Si", 0.8335, 0.4999, 0.056], ["Si", 0.9994, 0.8323, 0.0558], ["Si", 0.0003, 0.334, 0.0552], ["C", 0.1667, 0.5, 0.0697], ["C", 0.3333, 0.8333, 0.0697], ["C", 0.1667, 1.0, 0.0697], ["C", 0.3333, 0.3333, 0.0697], ["C", 0.5, 0.6667, 0.0697], ["C", 0.5, 0.1667, 0.0697], ["C", 0.6667, 0.5, 0.0697], ["C", 0.8333, 0.8333, 0.0697], ["C", 0.6667, 1.0, 0.0697], ["C", 0.8333, 0.3333, 0.0697], ["C", 0.0, 0.6667, 0.0697], ["C", 0.0, 0.1667, 0.0697], ["Si", 0.1667, 0.5, 0.1116], ["Si", 0.3333, 0.8333, 0.1116], ["Si", 0.1667, 1.0, 0.1116], ["Si", 0.3333, 0.3333, 0.1116], ["Si", 0.5, 0.6667, 0.1116], ["Si", 0.5, 0.1667, 0.1116], ["Si", 0.6667, 0.5, 0.1116], ["Si", 0.8333, 0.8333, 0.1116], ["Si", 0.6667, 1.0, 0.1116], ["Si", 0.8333, 0.3333, 0.1116], ["Si", 0.0, 0.6667, 0.1116], ["Si", 0.0, 0.1667, 0.1116], ["C", 0.1667, 0.6667, 0.1256], ["C", 0.3333, 0.0, 0.1256], ["C", 0.1667, 0.1667, 0.1256], ["C", 0.3333, 0.5, 0.1256], ["C", 0.5, 0.8333, 0.1256], ["C", 0.5, 0.3333, 0.1256], ["C", 0.6667, 0.6667, 0.1256], ["C", 0.8333, 0.0, 0.1256], ["C", 0.6667, 0.1667, 0.1256], ["C", 0.8333, 0.5, 0.1256], ["C", 0.0, 0.8333, 0.1256], ["C", 0.0, 0.3333, 0.1256], ["Si", 0.1667, 0.6667, 0.1675], ["Si", 0.3333, 0.0, 0.1675], ["Si", 0.1667, 0.1667, 0.1675], ["Si", 0.3333, 0.5, 0.1675], ["Si", 0.5, 0.8333, 0.1675], ["Si", 0.5, 0.3333, 0.1675], ["Si", 0.6667, 0.6667, 0.1675], ["Si", 0.8333, 0.0, 0.1675], ["Si", 0.6667, 0.1667, 0.1675], ["Si", 0.8333, 0.5, 0.1675], ["Si", 0.0, 0.8333, 0.1675], ["Si", 0.0, 0.3333, 0.1675], ["C", 1.0, 0.5, 0.1813], ["C", 0.1667, 0.8333, 0.1813], ["C", 0.0, 0.0, 0.1813], ["C", 0.1667, 0.3333, 0.1813], ["C", 0.3333, 0.6667, 0.1813], ["C", 0.3333, 0.1667, 0.1813], ["C", 0.5, 0.5, 0.1813], ["C", 0.6667, 0.8333, 0.1813], ["C", 0.5, 1.0, 0.1813], ["C", 0.6667, 0.3333, 0.1813], ["C", 0.8333, 0.6667, 0.1813], ["C", 0.8333, 0.1667, 0.1813], ["Si", 1.0, 0.5, 0.2233], ["Si", 0.1667, 0.8333, 0.2233], ["Si", 0.0, 0.0, 0.2233], ["Si", 0.1667, 0.3333, 0.2233], ["Si", 0.3333, 0.6667, 0.2233], ["Si", 0.3333, 0.1667, 0.2233], ["Si", 0.5, 0.5, 0.2233], ["Si", 0.6667, 0.8333, 0.2233], ["Si", 0.5, 1.0, 0.2233], ["Si", 0.6667, 0.3333, 0.2233], ["Si", 0.8333, 0.6667, 0.2233], ["Si", 0.8333, 0.1667, 0.2233], ["C", 0.1667, 0.6667, 0.2373], ["C", 0.3333, 0.0, 0.2373], ["C", 0.1667, 0.1667, 0.2373], ["C", 0.3333, 0.5, 0.2373], ["C", 0.5, 0.8333, 0.2373], ["C", 0.5, 0.3333, 0.2373], ["C", 0.6667, 0.6667, 0.2373], ["C", 0.8333, 0.0, 0.2373], ["C", 0.6667, 0.1667, 0.2373], ["C", 0.8333, 0.5, 0.2373], ["C", 0.0, 0.8333, 0.2373], ["C", 0.0, 0.3333, 0.2373], ["H", 0.1667, 0.6667, 0.261], ["H", 0.3333, 0.0, 0.261], ["H", 0.1667, 0.1667, 0.261], ["H", 0.3333, 0.5, 0.261], ["H", 0.5, 0.8333, 0.261], ["H", 0.5, 0.3333, 0.261], ["H", 0.6667, 0.6667, 0.261], ["H", 0.8333, 0.0, 0.261], ["H", 0.6667, 0.1667, 0.261], ["H", 0.8333, 0.5, 0.261], ["H", 0.0, 0.8333, 0.261], ["H", 0.0, 0.3333, 0.261], ["O", 0.0217, 0.9902, 0.9644], ["O", 0.1487, 0.4033, 0.7313], ["Dy", 0.0959, 0.1713, 0.7415], ["O", 0.6543, 0.9925, 0.6954], ["O", 0.3286, 0.2974, 0.7581], ["O", 0.8134, 0.5991, 0.7091], ["Dy", 0.8878, 0.4652, 0.7382], ["O", 0.9999, 0.5224, 0.9626], ["Dy", 0.5963, 0.4345, 0.9346], ["O", 0.0694, 0.9531, 0.7669], ["O", 0.3213, 0.6572, 0.6434], ["O", 0.5073, 0.0133, 0.8541], ["O", 0.5891, 0.5987, 0.9036], ["Dy", 0.0716, 0.4138, 0.6833], ["O", 0.8194, 0.5271, 0.9024], ["O", 0.5498, 0.2842, 0.7018], ["O", 0.1635, 0.8398, 0.6433], ["O", 0.1635, 0.3326, 0.9626], ["O", 0.3667, 0.9644, 0.6957], ["O", 0.3538, 0.1863, 0.9623], ["O", 0.3422, 0.6701, 0.9621], ["O", 0.0028, 0.1018, 0.8841], ["O", 0.6809, 0.3281, 0.9636], ["Dy", 0.6298, 0.4879, 0.6769], ["Dy", 0.3077, 0.3443, 0.8071], ["O", 0.438, 0.9849, 0.7575], ["O", 0.6617, 0.7501, 0.7553], ["O", 0.0256, 0.9034, 0.8485], ["O", 0.5253, 0.2127, 0.9096], ["O", 0.5297, 0.4726, 0.82], ["Dy", 0.0621, 0.3223, 0.8643], ["O", 0.8844, 0.9914, 0.7212], ["Si", 0.8726, 0.2058, 0.7972], ["Dy", 0.4551, 0.1878, 0.8629], ["O", 0.3737, 0.5806, 0.7839], ["O", 0.4964, 0.003, 0.9608], ["Si", 0.1126, 0.0532, 0.8676], ["O", 0.0105, 0.9972, 0.6443], ["Dy", 0.2227, 0.0229, 0.6747], ["Si", 0.3132, 0.3385, 0.6642], ["O", 0.0007, 0.5066, 0.6446], ["O", 0.694, 0.3651, 0.8562], ["O", 0.8105, 0.653, 0.6442], ["Dy", 0.6536, 0.1852, 0.6769], ["Dy", 0.6322, 0.9316, 0.7412], ["Dy", 0.4659, 0.9881, 0.8055], ["Dy", 0.71, 0.0145, 0.8635], ["O", 0.6762, 0.9596, 0.9102], ["Si", 0.8344, 0.4213, 0.8781], ["O", 0.71, 0.0736, 0.7857], ["O", 0.4149, 0.7462, 0.7221], ["O", 0.8982, 0.8289, 0.9089], ["Dy", 0.8872, 0.8008, 0.7386], ["O", 0.1878, 0.7724, 0.908], ["O", 0.7999, 0.634, 0.9643], ["O", 0.6641, 0.3455, 0.6437], ["O", 0.3364, 0.209, 0.6437], ["Dy", 0.4494, 0.8264, 0.6739], ["O", 0.8693, 0.1886, 0.8333], ["O", 0.4702, 0.4742, 0.6415], ["O", 0.9818, 0.5172, 0.8582], ["O", 0.8593, 0.3143, 0.7028], ["O", 0.2383, 0.0545, 0.8886], ["Dy", 0.047, 0.8196, 0.8041], ["O", 0.2163, 0.1954, 0.846], ["Dy", 0.6157, 0.688, 0.8031], ["O", 0.7016, 0.85, 0.9642], ["O", 0.1008, 0.6101, 0.7036], ["Dy", 0.2068, 0.6904, 0.8681], ["Dy", 0.9903, 0.6781, 0.6732], ["O", 0.0086, 0.1996, 0.7828], ["Dy", 0.6824, 0.1634, 0.9336], ["O", 0.1922, 0.2114, 0.689], ["Dy", 0.239, 0.8131, 0.731], ["Dy", 0.1598, 0.4986, 0.9388], ["Dy", 0.8437, 0.0005, 0.6727], ["Dy", 0.9831, 0.7114, 0.935], ["O", 0.6584, 0.8368, 0.6456], ["O", 0.237, 0.7767, 0.8178], ["O", 0.473, 0.1891, 0.8089], ["Dy", 0.7008, 0.4179, 0.8075], ["O", 0.9006, 0.371, 0.7889], ["O", 0.8402, 0.1739, 0.6456], ["O", 0.8159, 0.6636, 0.8051], ["O", 0.8458, 0.1612, 0.9623], ["O", 0.1856, 0.3506, 0.6441], ["Dy", 0.539, 0.7265, 0.9339], ["Dy", 0.3157, 0.0126, 0.9329], ["O", 0.506, 0.0135, 0.6431], ["O", 0.4093, 0.4573, 0.6912], ["Dy", 0.4761, 0.2151, 0.7468], ["O", 0.072, 0.8641, 0.7057], ["O", 0.8459, 0.285, 0.8927], ["Dy", 0.381, 0.531, 0.7362], ["O", 0.6774, 0.3875, 0.7603], ["O", 0.0576, 0.6671, 0.7648], ["O", 0.1856, 0.4425, 0.8279], ["Dy", 0.8965, 0.0104, 0.9319], ["O", 0.6773, 0.8139, 0.8448], ["Dy", 0.1567, 0.5584, 0.7932], ["O", 0.2081, 0.5114, 0.8919], ["O", 0.5006, 0.5265, 0.9632], ["O", 0.1706, 0.8426, 0.9644], ["Dy", 0.7707, 0.7031, 0.8739]]}, "structure_after_r2scan": {"lattice_angstrom": [[9.228, 5.328, 0.0], [-9.228, 5.328, 0.0], [0.0, 0.0, 45.107]], "sites_fractional": [["Si", 0.9989, 0.5002, 0.6086], ["Si", 0.1645, 0.8329, 0.6077], ["Si", 0.9986, 0.9974, 0.608], ["Si", 0.1674, 0.3374, 0.6067], ["Si", 0.3306, 0.6658, 0.6088], ["Si", 0.3343, 0.1745, 0.6068], ["Si", 0.4931, 0.4972, 0.6059], ["Si", 0.6612, 0.8305, 0.609], ["Si", 0.4988, 0.0018, 0.6085], ["Si", 0.6661, 0.3357, 0.6069], ["Si", 0.8265, 0.6635, 0.608], ["Si", 0.8333, 0.1653, 0.6084], ["C", 0.1651, 0.6669, 0.5942], ["C", 0.3315, 0.0034, 0.5949], ["C", 0.1646, 0.1679, 0.594], ["C", 0.3308, 0.5015, 0.5927], ["C", 0.4972, 0.8339, 0.5945], ["C", 0.4999, 0.3344, 0.5926], ["C", 0.6618, 0.665, 0.5941], ["C", 0.8314, 0.9979, 0.5946], ["C", 0.6669, 0.1677, 0.5944], ["C", 0.8332, 0.5007, 0.5938], ["C", 0.9966, 0.8307, 0.5941], ["C", 0.999, 0.3335, 0.5946], ["Si", 0.1662, 0.6665, 0.5521], ["Si", 0.3331, 0.0007, 0.5521], ["Si", 0.1661, 0.1667, 0.5518], ["Si", 0.3329, 0.5008, 0.5514], ["Si", 0.4995, 0.8333, 0.5524], ["Si", 0.5, 0.3332, 0.5512], ["Si", 0.6657, 0.6665, 0.552], ["Si", 0.8327, 0.9993, 0.5523], ["Si", 0.6668, 0.1665, 0.5521], ["Si", 0.8338, 0.5004, 0.5519], ["Si", 0.999, 0.8323, 0.552], ["Si", 0.9998, 0.3334, 0.552], ["C", 0.1667, 0.5, 0.5379], ["C", 0.3333, 0.8333, 0.5379], ["C", 0.1667, 1.0, 0.5379], ["C", 0.3333, 0.3333, 0.5379], ["C", 0.5, 0.6667, 0.5379], ["C", 0.5, 0.1667, 0.5379], ["C", 0.6667, 0.5, 0.5379], ["C", 0.8333, 0.8333, 0.5379], ["C", 0.6667, 1.0, 0.5379], ["C", 0.8333, 0.3333, 0.5379], ["C", 0.0, 0.6667, 0.5379], ["C", 0.0, 0.1667, 0.5379], ["Si", 0.1667, 0.5, 0.4959], ["Si", 0.3333, 0.8333, 0.4959], ["Si", 0.1667, 1.0, 0.4959], ["Si", 0.3333, 0.3333, 0.4959], ["Si", 0.5, 0.6667, 0.4959], ["Si", 0.5, 0.1667, 0.4959], ["Si", 0.6667, 0.5, 0.4959], ["Si", 0.8333, 0.8333, 0.4959], ["Si", 0.6667, 1.0, 0.4959], ["Si", 0.8333, 0.3333, 0.4959], ["Si", 0.0, 0.6667, 0.4959], ["Si", 0.0, 0.1667, 0.4959], ["C", 0.1667, 0.6667, 0.4819], ["C", 0.3333, 0.0, 0.4819], ["C", 0.1667, 0.1667, 0.4819], ["C", 0.3333, 0.5, 0.4819], ["C", 0.5, 0.8333, 0.4819], ["C", 0.5, 0.3333, 0.4819], ["C", 0.6667, 0.6667, 0.4819], ["C", 0.8333, 0.0, 0.4819], ["C", 0.6667, 0.1667, 0.4819], ["C", 0.8333, 0.5, 0.4819], ["C", 0.0, 0.8333, 0.4819], ["C", 0.0, 0.3333, 0.4819], ["Si", 0.1667, 0.6667, 0.4401], ["Si", 0.3333, 0.0, 0.4401], ["Si", 0.1667, 0.1667, 0.4401], ["Si", 0.3333, 0.5, 0.4401], ["Si", 0.5, 0.8333, 0.4401], ["Si", 0.5, 0.3333, 0.4401], ["Si", 0.6667, 0.6667, 0.4401], ["Si", 0.8333, 0.0, 0.4401], ["Si", 0.6667, 0.1667, 0.4401], ["Si", 0.8333, 0.5, 0.4401], ["Si", 0.0, 0.8333, 0.4401], ["Si", 0.0, 0.3333, 0.4401], ["C", 1.0, 0.5, 0.4262], ["C", 0.1667, 0.8333, 0.4262], ["C", 0.0, 0.0, 0.4262], ["C", 0.1667, 0.3333, 0.4262], ["C", 0.3333, 0.6667, 0.4262], ["C", 0.3333, 0.1667, 0.4262], ["C", 0.5, 0.5, 0.4262], ["C", 0.6667, 0.8333, 0.4262], ["C", 0.5, 1.0, 0.4262], ["C", 0.6667, 0.3333, 0.4262], ["C", 0.8333, 0.6667, 0.4262], ["C", 0.8333, 0.1667, 0.4262], ["Si", 1.0, 0.5, 0.3843], ["Si", 0.1667, 0.8333, 0.3843], ["Si", 0.0, 0.0, 0.3843], ["Si", 0.1667, 0.3333, 0.3843], ["Si", 0.3333, 0.6667, 0.3843], ["Si", 0.3333, 0.1667, 0.3843], ["Si", 0.5, 0.5, 0.3843], ["Si", 0.6667, 0.8333, 0.3843], ["Si", 0.5, 1.0, 0.3843], ["Si", 0.6667, 0.3333, 0.3843], ["Si", 0.8333, 0.6667, 0.3843], ["Si", 0.8333, 0.1667, 0.3843], ["C", 0.1667, 0.6667, 0.3703], ["C", 0.3333, 0.0, 0.3703], ["C", 0.1667, 0.1667, 0.3703], ["C", 0.3333, 0.5, 0.3703], ["C", 0.5, 0.8333, 0.3703], ["C", 0.5, 0.3333, 0.3703], ["C", 0.6667, 0.6667, 0.3703], ["C", 0.8333, 0.0, 0.3703], ["C", 0.6667, 0.1667, 0.3703], ["C", 0.8333, 0.5, 0.3703], ["C", 0.0, 0.8333, 0.3703], ["C", 0.0, 0.3333, 0.3703], ["H", 0.1667, 0.6667, 0.3466], ["H", 0.3333, 0.0, 0.3466], ["H", 0.1667, 0.1667, 0.3466], ["H", 0.3333, 0.5, 0.3466], ["H", 0.5, 0.8333, 0.3466], ["H", 0.5, 0.3333, 0.3466], ["H", 0.6667, 0.6667, 0.3466], ["H", 0.8333, 0.0, 0.3466], ["H", 0.6667, 0.1667, 0.3466], ["H", 0.8333, 0.5, 0.3466], ["H", 0.0, 0.8333, 0.3466], ["H", 0.0, 0.3333, 0.3466], ["Si", 0.9988, 0.4999, 0.9994], ["Si", 0.1642, 0.8308, 0.0001], ["Si", 0.008, 0.9987, 1.0], ["Si", 0.1666, 0.3324, 0.9986], ["Si", 0.3349, 0.6652, 0.999], ["Si", 0.339, 0.1748, 0.9993], ["Si", 0.5002, 0.5045, 0.0006], ["Si", 0.6763, 0.8359, 0.0008], ["Si", 0.4986, 0.998, 0.9986], ["Si", 0.6719, 0.3308, 0.0001], ["Si", 0.8257, 0.6581, 0.0003], ["Si", 0.8381, 0.1636, 0.9991], ["C", 0.1687, 0.6661, 0.0131], ["C", 0.3334, 0.0014, 0.0126], ["C", 0.1707, 0.1688, 0.0135], ["C", 0.3321, 0.4992, 0.0138], ["C", 0.5029, 0.8332, 0.0123], ["C", 0.506, 0.3377, 0.0133], ["C", 0.6664, 0.6671, 0.015], ["C", 0.8407, 0.0013, 0.0141], ["C", 0.6679, 0.162, 0.013], ["C", 0.8341, 0.4973, 0.0145], ["C", 0.9972, 0.8276, 0.0138], ["C", 0.0002, 0.3332, 0.013], ["Si", 0.1669, 0.6662, 0.0554], ["Si", 0.3333, 0.0004, 0.0552], ["Si", 0.1675, 0.1673, 0.0554], ["Si", 0.3327, 0.4997, 0.0556], ["Si", 0.5003, 0.8332, 0.0552], ["Si", 0.5011, 0.3343, 0.0555], ["Si", 0.6666, 0.6667, 0.0562], ["Si", 0.8349, 0.0004, 0.0558], ["Si", 0.6669, 0.1656, 0.0553], ["Si", 0.8335, 0.4993, 0.0559], ["Si", 0.999, 0.8319, 0.0556], ["Si", 0.9998, 0.3332, 0.0552], ["C", 0.1667, 0.5, 0.0697], ["C", 0.3333, 0.8333, 0.0697], ["C", 0.1667, 1.0, 0.0697], ["C", 0.3333, 0.3333, 0.0697], ["C", 0.5, 0.6667, 0.0697], ["C", 0.5, 0.1667, 0.0697], ["C", 0.6667, 0.5, 0.0697], ["C", 0.8333, 0.8333, 0.0697], ["C", 0.6667, 1.0, 0.0697], ["C", 0.8333, 0.3333, 0.0697], ["C", 0.0, 0.6667, 0.0697], ["C", 0.0, 0.1667, 0.0697], ["Si", 0.1667, 0.5, 0.1116], ["Si", 0.3333, 0.8333, 0.1116], ["Si", 0.1667, 1.0, 0.1116], ["Si", 0.3333, 0.3333, 0.1116], ["Si", 0.5, 0.6667, 0.1116], ["Si", 0.5, 0.1667, 0.1116], ["Si", 0.6667, 0.5, 0.1116], ["Si", 0.8333, 0.8333, 0.1116], ["Si", 0.6667, 1.0, 0.1116], ["Si", 0.8333, 0.3333, 0.1116], ["Si", 0.0, 0.6667, 0.1116], ["Si", 0.0, 0.1667, 0.1116], ["C", 0.1667, 0.6667, 0.1256], ["C", 0.3333, 0.0, 0.1256], ["C", 0.1667, 0.1667, 0.1256], ["C", 0.3333, 0.5, 0.1256], ["C", 0.5, 0.8333, 0.1256], ["C", 0.5, 0.3333, 0.1256], ["C", 0.6667, 0.6667, 0.1256], ["C", 0.8333, 0.0, 0.1256], ["C", 0.6667, 0.1667, 0.1256], ["C", 0.8333, 0.5, 0.1256], ["C", 0.0, 0.8333, 0.1256], ["C", 0.0, 0.3333, 0.1256], ["Si", 0.1667, 0.6667, 0.1675], ["Si", 0.3333, 0.0, 0.1675], ["Si", 0.1667, 0.1667, 0.1675], ["Si", 0.3333, 0.5, 0.1675], ["Si", 0.5, 0.8333, 0.1675], ["Si", 0.5, 0.3333, 0.1675], ["Si", 0.6667, 0.6667, 0.1675], ["Si", 0.8333, 0.0, 0.1675], ["Si", 0.6667, 0.1667, 0.1675], ["Si", 0.8333, 0.5, 0.1675], ["Si", 0.0, 0.8333, 0.1675], ["Si", 0.0, 0.3333, 0.1675], ["C", 1.0, 0.5, 0.1813], ["C", 0.1667, 0.8333, 0.1813], ["C", 0.0, 0.0, 0.1813], ["C", 0.1667, 0.3333, 0.1813], ["C", 0.3333, 0.6667, 0.1813], ["C", 0.3333, 0.1667, 0.1813], ["C", 0.5, 0.5, 0.1813], ["C", 0.6667, 0.8333, 0.1813], ["C", 0.5, 1.0, 0.1813], ["C", 0.6667, 0.3333, 0.1813], ["C", 0.8333, 0.6667, 0.1813], ["C", 0.8333, 0.1667, 0.1813], ["Si", 1.0, 0.5, 0.2233], ["Si", 0.1667, 0.8333, 0.2233], ["Si", 0.0, 0.0, 0.2233], ["Si", 0.1667, 0.3333, 0.2233], ["Si", 0.3333, 0.6667, 0.2233], ["Si", 0.3333, 0.1667, 0.2233], ["Si", 0.5, 0.5, 0.2233], ["Si", 0.6667, 0.8333, 0.2233], ["Si", 0.5, 1.0, 0.2233], ["Si", 0.6667, 0.3333, 0.2233], ["Si", 0.8333, 0.6667, 0.2233], ["Si", 0.8333, 0.1667, 0.2233], ["C", 0.1667, 0.6667, 0.2373], ["C", 0.3333, 0.0, 0.2373], ["C", 0.1667, 0.1667, 0.2373], ["C", 0.3333, 0.5, 0.2373], ["C", 0.5, 0.8333, 0.2373], ["C", 0.5, 0.3333, 0.2373], ["C", 0.6667, 0.6667, 0.2373], ["C", 0.8333, 0.0, 0.2373], ["C", 0.6667, 0.1667, 0.2373], ["C", 0.8333, 0.5, 0.2373], ["C", 0.0, 0.8333, 0.2373], ["C", 0.0, 0.3333, 0.2373], ["H", 0.1667, 0.6667, 0.261], ["H", 0.3333, 0.0, 0.261], ["H", 0.1667, 0.1667, 0.261], ["H", 0.3333, 0.5, 0.261], ["H", 0.5, 0.8333, 0.261], ["H", 0.5, 0.3333, 0.261], ["H", 0.6667, 0.6667, 0.261], ["H", 0.8333, 0.0, 0.261], ["H", 0.6667, 0.1667, 0.261], ["H", 0.8333, 0.5, 0.261], ["H", 0.0, 0.8333, 0.261], ["H", 0.0, 0.3333, 0.261], ["O", 0.026, 0.9965, 0.9642], ["O", 0.1614, 0.415, 0.7367], ["Dy", 0.086, 0.1792, 0.7379], ["O", 0.6375, 0.9872, 0.696], ["O", 0.3006, 0.2494, 0.7567], ["O", 0.8095, 0.5903, 0.7095], ["Dy", 0.8297, 0.4242, 0.7379], ["O", 0.9973, 0.5104, 0.9626], ["Dy", 0.5721, 0.4063, 0.9357], ["O", 0.0731, 0.8882, 0.7663], ["O", 0.3242, 0.6584, 0.6448], ["O", 0.4781, 0.9653, 0.8547], ["O", 0.5729, 0.5723, 0.9047], ["Dy", 0.1031, 0.4394, 0.6834], ["O", 0.8019, 0.4953, 0.9007], ["O", 0.5993, 0.2967, 0.7042], ["O", 0.1638, 0.8361, 0.6445], ["O", 0.1632, 0.3383, 0.9627], ["O", 0.3477, 0.9885, 0.7024], ["O", 0.3583, 0.1952, 0.9628], ["O", 0.3382, 0.6614, 0.9617], ["O", 0.9873, 0.0631, 0.8832], ["O", 0.6787, 0.3202, 0.9636], ["Dy", 0.6311, 0.4801, 0.6756], ["Dy", 0.3041, 0.299, 0.8066], ["O", 0.4178, 0.9579, 0.7577], ["O", 0.647, 0.7193, 0.7557], ["O", 0.0156, 0.8621, 0.8485], ["O", 0.5079, 0.1882, 0.9108], ["O", 0.5167, 0.4383, 0.8234], ["Dy", 0.0495, 0.2792, 0.8616], ["O", 0.8646, 0.9713, 0.7214], ["Si", 0.8402, 0.1607, 0.7965], ["Dy", 0.4334, 0.1453, 0.8639], ["O", 0.3737, 0.5413, 0.7848], ["O", 0.4903, 0.9986, 0.9614], ["Si", 0.0968, 0.0116, 0.868], ["O", 0.0039, 0.993, 0.6444], ["Dy", 0.1973, 0.0159, 0.6744], ["Si", 0.3129, 0.3343, 0.6633], ["O", 0.9999, 0.4988, 0.6452], ["O", 0.675, 0.3109, 0.8569], ["O", 0.8117, 0.6497, 0.6445], ["Dy", 0.6752, 0.1879, 0.6745], ["Dy", 0.6245, 0.9113, 0.7413], ["Dy", 0.4376, 0.9502, 0.8054], ["Dy", 0.6872, 0.979, 0.8631], ["O", 0.6638, 0.9414, 0.9106], ["Si", 0.8217, 0.3878, 0.8773], ["O", 0.6732, 0.0256, 0.7882], ["O", 0.4263, 0.7325, 0.7226], ["O", 0.8782, 0.7993, 0.9098], ["Dy", 0.875, 0.7858, 0.7389], ["O", 0.1575, 0.6926, 0.9083], ["O", 0.7995, 0.6293, 0.9648], ["O", 0.662, 0.3418, 0.6433], ["O", 0.3336, 0.2036, 0.6446], ["Dy", 0.4075, 0.8259, 0.6782], ["O", 0.8501, 0.1476, 0.8325], ["O", 0.4667, 0.4701, 0.642], ["O", 0.9629, 0.4845, 0.8558], ["O", 0.887, 0.3253, 0.7015], ["O", 0.2159, 0.0097, 0.8909], ["Dy", 0.0263, 0.7571, 0.8052], ["O", 0.2055, 0.1564, 0.8474], ["Dy", 0.6027, 0.6514, 0.8047], ["O", 0.6983, 0.8415, 0.9645], ["O", 0.1607, 0.6561, 0.6974], ["Dy", 0.1906, 0.6445, 0.8655], ["Dy", 0.9875, 0.6681, 0.6733], ["O", 0.9608, 0.1451, 0.7776], ["Dy", 0.6776, 0.1496, 0.9336], ["O", 0.1784, 0.2111, 0.6885], ["Dy", 0.2018, 0.8082, 0.7356], ["Dy", 0.1557, 0.4957, 0.9353], ["Dy", 0.8279, 0.9841, 0.6723], ["Dy", 0.9715, 0.6819, 0.9341], ["O", 0.6588, 0.8277, 0.6453], ["O", 0.2195, 0.7274, 0.8138], ["O", 0.4432, 0.1503, 0.8128], ["Dy", 0.6767, 0.3725, 0.8093], ["O", 0.8643, 0.3224, 0.7877], ["O", 0.8362, 0.1618, 0.645], ["O", 0.7943, 0.6172, 0.8055], ["O", 0.8392, 0.1496, 0.9624], ["O", 0.1864, 0.3514, 0.6442], ["Dy", 0.534, 0.71, 0.9349], ["Dy", 0.3081, 0.0123, 0.9365], ["O", 0.4984, 0.0093, 0.6447], ["O", 0.4104, 0.4338, 0.6926], ["Dy", 0.447, 0.1714, 0.7404], ["O", 0.0504, 0.8518, 0.7049], ["O", 0.844, 0.2609, 0.8931], ["Dy", 0.4072, 0.5324, 0.7376], ["O", 0.6316, 0.3394, 0.7628], ["O", 0.0243, 0.6086, 0.7618], ["O", 0.1541, 0.3764, 0.8213], ["Dy", 0.8849, 0.9884, 0.9317], ["O", 0.6607, 0.7784, 0.846], ["Dy", 0.1372, 0.4972, 0.785], ["O", 0.1974, 0.4701, 0.8875], ["O", 0.5, 0.5203, 0.9642], ["O", 0.1576, 0.8288, 0.9636], ["Dy", 0.7523, 0.6684, 0.875]]}, "definitions": "The barrier for holes is the channel's valence edge less the insulator's, and that for electrons is the insulator's conduction edge less the channel's. By our own rule, the glass's valence edge passes over one filled level for every 20 anions, which in oxides usually puts it 0.2 to 0.7 eV under the highest, and with nitrogen can put it further. Its conduction edge passes over up to as many empty levels that are spread over fewer than ten atoms.", "run_times": ["r²SCAN and HSE06 on the channel's crystal in our DFT code (8 atoms): 8 s on 16 vCPUs (Intel Xeon).", "melt, quench and vibrations of the glass with PET-MAD, 6 runs (102 atoms): 1,871 to 2,344 s each on 4 vCPUs (AMD EPYC, Intel Xeon).", "r²SCAN relaxation of the glass in our DFT code, 6 runs (102 atoms): 235 to 372 s each on 16 vCPUs (AMD EPYC, Intel Xeon).", "levels of the glass in our DFT code, once with HSE06 and twice with dielectric-dependent PBE0, 6 runs (102 atoms): 291 to 630 s each on 16 vCPUs (AMD EPYC, Intel Xeon).", "melt and quench of the insulator on the channel with PET-MAD, 10 runs (272 atoms): 1,136 to 2,006 s each on 16 vCPUs (AMD EPYC).", "r²SCAN relaxation of the stack in our DFT code, 10 runs (368 atoms): 207 to 500 s each on 16 vCPUs (Intel Xeon)."]}